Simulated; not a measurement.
{"material": "InAs/MgSe₀.₈₁₂₅Te₀.₁₈₇₅ on InAs(110)", "family": "junctions between semiconductors of different families", "design": {"substrate": "InAs", "face": "110", "first": "InAs", "second": "MgSe0.8125Te0.1875"}, "junction": "InAs/MgSe₀.₈₁₂₅Te₀.₁₈₇₅ on InAs(110)", "substrate": "InAs", "face": "110", "method": "VASP. Each layer is strained to the substrate's lattice and relaxed in r²SCAN+rVV10. Its band edges are HSE06's, plus the shift that spin–orbit coupling gives the valence edge in r²SCAN. A superlattice of the two, relaxed in r²SCAN, lines them up. An alloy's conduction edge is the centre of its lowest unfolded valley. Its valence edge comes from the centre of its cell's three top levels, split again by the standard three-band formula, with its parents' calculated splitting under this strain and the cell's own strength of spin–orbit coupling.", "check_against_measurements": {"summary": "Against 14 measured junctions between families, the barrier for holes missed by 0.38 eV on average and by up to 0.75. Ten have germanium or its tin alloy as one side, six of them from one laboratory, and all ten steps came out too large in size. Only two join a III–V to a II–VI, and both came out about 0.2 eV too small. The other two, with silicon and copper chloride, came out 0.6 eV too small, and silicon-rich layers were left out of these rules after that was seen. Ten were measured on (001), where the offset depends on the interface's make-up, and all were calculated on (110). Barriers for electrons missed by 0.34 on average, their changes were no better than predicting none, and the gaps weren't scored.", "properties": {"barrier for holes": {"bar": "missed, with values 0.38 eV off on average against a bar of 0.34, though its error in a change is 0.17 where predicting no change has 0.49", "least_change_taken_as_resolved": "0.65 eV"}}, "failed": {"barrier for electrons": "an error in a change of 0.34 eV, against a bar of 0.17 and 0.33 for predicting no change"}}, "limits": "The atoms are at rest and the interfaces abrupt. Each layer is taken as coherent and uniform, whether or not it could be grown so. This method's gaps are mostly too small, by up to about 0.3 eV in cubic III–V compounds, 0.5 in cubic II–VI ones and 0.9 in ZnO, so it can close a narrow gap that is really open. Real interfaces between families mix and dope each other, which is left out. Against the centre of the top levels in cells of 256 atoms, in r²SCAN without spin–orbit coupling, an alloy's valence edge was mostly within 0.04 eV, but up to 0.12 too low in alloys of very unlike anions, whose highest, partly localised level lay up to 0.18 above it. The small cell also mixes the valleys, so the conduction edge can lie 0.3 eV above the cell's lowest level, and is then uncertain by about 0.1.", "definition": "A barrier is the step in energy that a carrier meets in passing from the first layer into the second, as the mean of the superlattice's two interfaces. For electrons it is the second layer's conduction edge less the first's, and for holes the first layer's valence edge less the second's.", "barriers_eV": {"HSE06": {"electrons": 1.296, "holes": 1.324}, "HSE06 with spin–orbit coupling": {"electrons": 1.296, "holes": 1.293}}, "alignment_as_calculated": "of type I, with both carriers in the first layer", "first_layer": {"material": "InAs", "cell": "four atoms", "unstrained_a_by_Vegards_law_A": 6.086, "mean_strain_in_plane_percent": 0.0, "strain_along_growth_axis_percent": -0.0, "mean_tensile_stress_in_plane_GPa": -0.0, "mean_bond_lengths_A": {"In–As": 2.635}, "band_gap_eV": {"HSE06": 0.407, "HSE06 with spin–orbit coupling": 0.3}, "HSE06_valleys_above_conduction_edge_eV": {"Γ": [-0.0], "L": [1.19, 1.19, 1.19, 1.19], "X": [1.74, 1.74, 1.74], "Δ": [1.8, 1.8, 1.8]}, "r2SCAN_splitting_of_top_two_valence_bands_eV": 0.0, "structure_before_relaxing": {"cell_A": [[4.303, 0.0, 0.0], [0.0, 6.086, 0.0], [0.0, 0.0, 4.303]], "symbols": ["In", "As", "In", "As"], "positions_A": [[0.0, 0.0, 1.076], [0.0, 1.522, 3.228], [2.152, 3.043, 3.228], [2.152, 4.564, 1.076]]}, "structure_after_relaxing": {"cell_A": [[4.303, 0.0, 0.0], [0.0, 6.086, 0.0], [0.0, 0.0, 4.303]], "symbols": ["In", "As", "In", "As"], "positions_A": [[0.0, 0.0, 1.076], [0.0, 1.522, 3.228], [2.152, 3.043, 3.228], [2.152, 4.564, 1.076]]}}, "second_layer": {"material": "MgSe0.8125Te0.1875", "cell": "one special quasirandom structure of 32 atoms", "unstrained_a_by_Vegards_law_A": 6.031, "mean_strain_in_plane_percent": 0.91, "strain_along_growth_axis_percent": -0.85, "mean_tensile_stress_in_plane_GPa": 0.8, "mean_bond_lengths_A": {"Mg–Se": 2.591, "Mg–Te": 2.757}, "band_gap_eV": {"HSE06": 3.028, "HSE06 with spin–orbit coupling": 2.889}, "HSE06_valleys_above_conduction_edge_eV": {"Γ": [0.0], "X": [0.73, 0.73, 0.72], "Δ": [0.9, 0.9, 0.89], "L": [1.46, 1.46, 1.56, 1.55]}, "splitting_of_top_two_valence_bands_from_its_parents_under_this_strain_eV": 0.067, "small_cells_own_highest_level_above_the_valence_edge_eV": 0.144, "structure_before_relaxing": {"cell_A": [[8.607, 0.0, 0.0], [0.0, 12.172, 0.0], [0.0, 0.0, 8.483]], "symbols": ["Mg", "Se", "Mg", "Se", "Mg", "Se", "Mg", "Se", "Mg", "Se", "Mg", "Se", "Mg", "Se", "Mg", "Te", "Mg", "Se", "Mg", "Se", "Mg", "Se", "Mg", "Te", "Mg", "Se", "Mg", "Se", "Mg", "Se", "Mg", "Te"], "positions_A": [[0.0, 0.0, 1.06], [0.0, 1.522, 3.181], [2.152, 3.043, 3.181], [2.152, 4.564, 1.06], [0.0, 0.0, 5.302], [0.0, 1.522, 7.422], [2.152, 3.043, 7.422], [2.152, 4.564, 5.302], [0.0, 6.086, 1.06], [0.0, 7.608, 3.181], [2.152, 9.129, 3.181], [2.152, 10.65, 1.06], [0.0, 6.086, 5.302], [0.0, 7.608, 7.422], [2.152, 9.129, 7.422], [2.152, 10.65, 5.302], [4.303, 0.0, 1.06], [4.303, 1.522, 3.181], [6.455, 3.043, 3.181], [6.455, 4.564, 1.06], [4.303, 0.0, 5.302], [4.303, 1.522, 7.422], [6.455, 3.043, 7.422], [6.455, 4.564, 5.302], [4.303, 6.086, 1.06], [4.303, 7.608, 3.181], [6.455, 9.129, 3.181], [6.455, 10.65, 1.06], [4.303, 6.086, 5.302], [4.303, 7.608, 7.422], [6.455, 9.129, 7.422], [6.455, 10.65, 5.302]]}, "structure_after_relaxing": {"cell_A": [[8.607, 0.0, 0.0], [0.0, 12.172, 0.0], [0.0, 0.0, 8.457]], "symbols": ["Mg", "Se", "Mg", "Se", "Mg", "Se", "Mg", "Se", "Mg", "Se", "Mg", "Se", "Mg", "Se", "Mg", "Te", "Mg", "Se", "Mg", "Se", "Mg", "Se", "Mg", "Te", "Mg", "Se", "Mg", "Se", "Mg", "Se", "Mg", "Te"], "positions_A": [[0.006, -0.05, 1.057], [0.011, 1.569, 3.092], [2.141, 3.068, 3.129], [2.149, 4.587, 1.046], [0.002, 0.192, 5.273], [0.036, 1.556, 7.466], [2.157, 3.068, 7.416], [2.153, 4.556, 5.275], [-0.0, 6.032, 1.061], [0.028, 7.586, 3.124], [2.174, 9.047, 3.054], [2.15, 10.657, 1.057], [0.113, 6.152, 5.287], [0.005, 7.581, 7.45], [2.143, 9.039, 7.524], [2.161, 10.661, 5.289], [4.292, -0.054, 1.051], [4.264, 1.562, 3.091], [6.43, 2.966, 3.042], [6.455, 4.585, 1.055], [4.304, 0.222, 5.292], [4.288, 1.574, 7.479], [6.474, 2.962, 7.527], [6.455, 4.565, 5.286], [4.301, 6.029, 1.06], [4.302, 7.577, 3.126], [6.465, 9.031, 3.074], [6.454, 10.656, 1.066], [4.192, 6.152, 5.292], [4.283, 7.581, 7.454], [6.446, 9.033, 7.521], [6.448, 10.665, 5.294]]}}, "superlattice_before_relaxing": {"cell_A": [[8.607, 0.0, 0.0], [0.0, 12.172, 0.0], [0.0, 0.0, 34.128]], "symbols": ["In", "As", "In", "As", "In", "As", "In", "As", "In", "As", "In", "As", "In", "As", "In", "As", "In", "As", "In", "As", "In", "As", "In", "As", "In", "As", "In", "As", "In", "As", "In", "As", "In", "As", "In", "As", "In", "As", "In", "As", "In", "As", "In", "As", "In", "As", "In", "As", "In", "As", "In", "As", "In", "As", "In", "As", "In", "As", "In", "As", "In", "As", "In", "As", "Mg", "Se", "Mg", "Se", "Mg", "Se", "Mg", "Se", "Mg", "Se", "Mg", "Se", "Mg", "Se", "Mg", "Te", "Mg", "Se", "Mg", "Se", "Mg", "Se", "Mg", "Te", "Mg", "Se", "Mg", "Se", "Mg", "Se", "Mg", "Te", "Mg", "Se", "Mg", "Se", "Mg", "Se", "Mg", "Se", "Mg", "Se", "Mg", "Se", "Mg", "Se", "Mg", "Te", "Mg", "Se", "Mg", "Se", "Mg", "Se", "Mg", "Te", "Mg", "Se", "Mg", "Se", "Mg", "Se", "Mg", "Te"], "positions_A": [[8.607, 0.0, 1.076], [8.607, 1.522, 3.228], [2.152, 3.043, 3.228], [2.152, 4.564, 1.076], [8.607, 0.0, 5.379], [8.607, 1.522, 7.531], [2.152, 3.043, 7.531], [2.152, 4.564, 5.379], [8.607, 0.0, 9.683], [8.607, 1.522, 11.834], [2.152, 3.043, 11.834], [2.152, 4.564, 9.683], [8.607, 0.0, 13.986], [8.607, 1.522, 16.138], [2.152, 3.043, 16.138], [2.152, 4.564, 13.986], [8.607, 6.086, 1.076], [8.607, 7.608, 3.228], [2.152, 9.129, 3.228], [2.152, 10.65, 1.076], [8.607, 6.086, 5.379], [8.607, 7.608, 7.531], [2.152, 9.129, 7.531], [2.152, 10.65, 5.379], [8.607, 6.086, 9.683], [8.607, 7.608, 11.834], [2.152, 9.129, 11.834], [2.152, 10.65, 9.683], [8.607, 6.086, 13.986], [8.607, 7.608, 16.138], [2.152, 9.129, 16.138], [2.152, 10.65, 13.986], [4.303, 0.0, 1.076], [4.303, 1.522, 3.228], [6.455, 3.043, 3.228], [6.455, 4.564, 1.076], [4.303, 0.0, 5.379], [4.303, 1.522, 7.531], [6.455, 3.043, 7.531], [6.455, 4.564, 5.379], [4.303, 0.0, 9.683], [4.303, 1.522, 11.834], [6.455, 3.043, 11.834], [6.455, 4.564, 9.683], [4.303, 0.0, 13.986], [4.303, 1.522, 16.138], [6.455, 3.043, 16.138], [6.455, 4.564, 13.986], [4.303, 6.086, 1.076], [4.303, 7.608, 3.228], [6.455, 9.129, 3.228], [6.455, 10.65, 1.076], [4.303, 6.086, 5.379], [4.303, 7.608, 7.531], [6.455, 9.129, 7.531], [6.455, 10.65, 5.379], [4.303, 6.086, 9.683], [4.303, 7.608, 11.834], [6.455, 9.129, 11.834], [6.455, 10.65, 9.683], [4.303, 6.086, 13.986], [4.303, 7.608, 16.138], [6.455, 9.129, 16.138], [6.455, 10.65, 13.986], [0.006, 12.122, 18.271], [0.011, 1.569, 20.305], [2.141, 3.068, 20.343], [2.149, 4.587, 18.26], [0.002, 0.192, 22.487], [0.036, 1.556, 24.679], [2.157, 3.068, 24.63], [2.153, 4.556, 22.489], [8.607, 6.032, 18.274], [0.028, 7.586, 20.338], [2.174, 9.047, 20.268], [2.15, 10.657, 18.271], [0.113, 6.152, 22.501], [0.005, 7.581, 24.664], [2.143, 9.039, 24.738], [2.161, 10.661, 22.503], [4.292, 12.118, 18.264], [4.264, 1.562, 20.304], [6.43, 2.966, 20.256], [6.455, 4.585, 18.269], [4.304, 0.222, 22.505], [4.288, 1.574, 24.693], [6.474, 2.962, 24.741], [6.455, 4.565, 22.499], [4.301, 6.029, 18.274], [4.302, 7.577, 20.34], [6.465, 9.031, 20.288], [6.454, 10.656, 18.28], [4.192, 6.152, 22.506], [4.283, 7.581, 24.668], [6.446, 9.033, 24.735], [6.448, 10.665, 22.508], [0.006, 12.122, 26.728], [0.011, 1.569, 28.762], [2.141, 3.068, 28.8], [2.149, 4.587, 26.717], [0.002, 0.192, 30.944], [0.036, 1.556, 33.136], [2.157, 3.068, 33.087], [2.153, 4.556, 30.946], [8.607, 6.032, 26.731], [0.028, 7.586, 28.795], [2.174, 9.047, 28.725], [2.15, 10.657, 26.728], [0.113, 6.152, 30.958], [0.005, 7.581, 33.121], [2.143, 9.039, 33.195], [2.161, 10.661, 30.96], [4.292, 12.118, 26.721], [4.264, 1.562, 28.761], [6.43, 2.966, 28.713], [6.455, 4.585, 26.726], [4.304, 0.222, 30.962], [4.288, 1.574, 33.15], [6.474, 2.962, 33.198], [6.455, 4.565, 30.956], [4.301, 6.029, 26.731], [4.302, 7.577, 28.796], [6.465, 9.031, 28.745], [6.454, 10.656, 26.737], [4.192, 6.152, 30.963], [4.283, 7.581, 33.125], [6.446, 9.033, 33.192], [6.448, 10.665, 30.965]]}, "superlattice_after_relaxing": {"cell_A": [[8.607, 0.0, 0.0], [0.0, 12.172, 0.0], [0.0, 0.0, 34.128]], "symbols": ["In", "As", "In", "As", "In", "As", "In", "As", "In", "As", "In", "As", "In", "As", "In", "As", "In", "As", "In", "As", "In", "As", "In", "As", "In", "As", "In", "As", "In", "As", "In", "As", "In", "As", "In", "As", "In", "As", "In", "As", "In", "As", "In", "As", "In", "As", "In", "As", "In", "As", "In", "As", "In", "As", "In", "As", "In", "As", "In", "As", "In", "As", "In", "As", "Mg", "Se", "Mg", "Se", "Mg", "Se", "Mg", "Se", "Mg", "Se", "Mg", "Se", "Mg", "Se", "Mg", "Te", "Mg", "Se", "Mg", "Se", "Mg", "Se", "Mg", "Te", "Mg", "Se", "Mg", "Se", "Mg", "Se", "Mg", "Te", "Mg", "Se", "Mg", "Se", "Mg", "Se", "Mg", "Se", "Mg", "Se", "Mg", "Se", "Mg", "Se", "Mg", "Te", "Mg", "Se", "Mg", "Se", "Mg", "Se", "Mg", "Te", "Mg", "Se", "Mg", "Se", "Mg", "Se", "Mg", "Te"], "positions_A": [[8.612, -0.04, 1.161], [8.603, 1.592, 3.226], [2.151, 3.118, 3.208], [2.151, 4.558, 1.009], [8.607, 0.069, 5.385], [8.607, 1.586, 7.544], [2.152, 3.111, 7.542], [2.152, 4.624, 5.379], [8.607, 0.065, 9.7], [8.608, 1.582, 11.859], [2.152, 3.11, 11.862], [2.152, 4.626, 9.702], [8.608, 0.087, 14.034], [8.604, 1.502, 16.248], [2.152, 2.986, 16.07], [2.152, 4.634, 14.02], [8.612, 6.039, 1.186], [8.605, 7.691, 3.233], [2.152, 9.219, 3.243], [2.152, 10.645, 1.042], [8.608, 6.154, 5.383], [8.608, 7.669, 7.544], [2.152, 9.192, 7.554], [2.152, 10.717, 5.407], [8.607, 6.149, 9.701], [8.608, 7.665, 11.859], [2.152, 9.191, 11.854], [2.152, 10.714, 9.704], [8.608, 6.17, 14.036], [8.605, 7.601, 16.24], [2.151, 9.083, 16.037], [2.152, 10.727, 13.996], [4.299, -0.04, 1.161], [4.306, 1.592, 3.226], [6.455, 3.129, 3.242], [6.455, 4.566, 1.052], [4.303, 0.07, 5.385], [4.303, 1.586, 7.544], [6.455, 3.107, 7.553], [6.455, 4.63, 5.405], [4.303, 0.064, 9.701], [4.303, 1.582, 11.859], [6.455, 3.106, 11.853], [6.455, 4.628, 9.703], [4.302, 0.087, 14.035], [4.307, 1.502, 16.248], [6.455, 2.991, 16.035], [6.455, 4.639, 13.997], [4.297, 6.039, 1.185], [4.306, 7.69, 3.232], [6.455, 9.229, 3.224], [6.455, 10.645, 1.01], [4.302, 6.154, 5.383], [4.303, 7.669, 7.544], [6.455, 9.191, 7.549], [6.455, 10.716, 5.399], [4.303, 6.149, 9.701], [4.303, 7.665, 11.859], [6.455, 9.192, 11.857], [6.455, 10.713, 9.703], [4.302, 6.171, 14.036], [4.305, 7.601, 16.24], [6.455, 9.093, 16.051], [6.455, 10.729, 14.002], [0.005, 12.099, 18.312], [0.026, 1.53, 20.346], [2.15, 3.017, 20.379], [2.152, 4.542, 18.296], [0.001, 0.145, 22.506], [0.026, 1.521, 24.679], [2.152, 3.02, 24.624], [2.152, 4.523, 22.501], [8.61, 6.003, 18.282], [0.021, 7.527, 20.357], [2.155, 8.978, 20.233], [2.151, 10.627, 18.258], [0.109, 6.11, 22.51], [0.014, 7.539, 24.662], [2.149, 9.002, 24.712], [2.153, 10.606, 22.466], [4.298, 12.098, 18.311], [4.275, 1.53, 20.346], [6.453, 2.909, 20.233], [6.455, 4.545, 18.245], [4.303, 0.148, 22.509], [4.281, 1.523, 24.68], [6.459, 2.922, 24.712], [6.455, 4.524, 22.469], [4.3, 6.002, 18.281], [4.286, 7.526, 20.356], [6.457, 8.945, 20.263], [6.455, 10.621, 18.292], [4.194, 6.109, 22.511], [4.286, 7.54, 24.662], [6.453, 8.98, 24.7], [6.455, 10.607, 22.472], [0.011, 12.079, 26.711], [0.023, 1.518, 28.747], [2.15, 3.013, 28.776], [2.152, 4.535, 26.703], [0.0, 0.13, 30.915], [0.027, 1.543, 33.077], [2.152, 3.053, 33.038], [2.152, 4.518, 30.892], [8.61, 5.974, 26.712], [0.017, 7.534, 28.766], [2.155, 8.994, 28.684], [2.151, 10.616, 26.701], [0.11, 6.095, 30.915], [0.017, 7.55, 33.065], [2.15, 9.017, 33.178], [2.153, 10.601, 30.92], [4.292, 12.078, 26.71], [4.278, 1.517, 28.748], [6.452, 2.916, 28.687], [6.456, 4.535, 26.702], [4.303, 0.133, 30.918], [4.279, 1.546, 33.079], [6.458, 2.941, 33.183], [6.456, 4.518, 30.923], [4.3, 5.973, 26.71], [4.29, 7.532, 28.765], [6.457, 8.972, 28.697], [6.455, 10.611, 26.701], [4.194, 6.094, 30.916], [4.284, 7.55, 33.065], [6.454, 8.987, 33.151], [6.454, 10.603, 30.914]]}, "run_times": ["r²SCAN+rVV10 relaxation of a strained layer in VASP, 2 runs (4 to 32 atoms): 54 to 5,287 s each on 16 vCPUs (AMD EPYC).", "r²SCAN and HSE06 levels of a strained layer in VASP, 2 runs (4 to 32 atoms): 94 to 1,750 s each on 16 vCPUs (AMD EPYC, Intel Xeon).", "r²SCAN levels of a strained layer, without and with spin–orbit coupling, in VASP, 2 runs (4 to 32 atoms): 46 to 420 s each on 16 vCPUs (AMD EPYC, Intel Xeon).", "r²SCAN relaxation of the superlattice in VASP (128 atoms): 2,402 s on 60 vCPUs (AMD EPYC)."]}